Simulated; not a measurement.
{"reaction": "AsH2(NEtMe) → AsH2(NHMe) + C2H4", "what": "Loss of an alkene from NEtMe in (ethylmethylamino)arsine, in the gas", "ligands": {"NEtMe": "ethylmethylamido", "NHMe": "methylamido"}, "about": "Each species is calculated as one uncharged molecule in vacuum, in its lowest form found, whatever its form in a real solid, liquid or vapour. Molecules are chosen to fill series, and some have never been made.", "series": ["Loss of an alkene from NEtMe in MH2(NEtMe), in the gas", "Loss of an alkene from X in AsH2X, in the gas"], "method": {"program": "The DFT code, in Gaussian basis sets, with all electrons and scalar relativity (X2C).", "structures": "Shapes, conformers and spins were searched with the learned potential OrbMol-v2. The lowest few of each spin were then relaxed in PBE0-D3(BJ), which also gave the harmonic vibrations. That used x2c-TZVPPall on C and H, and the energies' basis on other atoms.", "energies": "Single points on those structures, each with a search for lower electronic states, in x2c-TZVPPall (quadruple zeta from K on) with added diffuse functions, and with no counterpoise correction. Open shells are unrestricted, and so is a singlet where that lowers it. Each species has the spin that is lowest in ωB97M-V, which is the main method. ωB97M(2) is a double hybrid.", "CCSD(T)": "On restricted Hartree–Fock orbitals, in x2c-TZVPPall, plus MP2's change on going to x2c-QZVPPall with added diffuse functions. Hf to Hg instead have cc-pwCVTZ-PP and cc-pwCVQZ-PP, with core potentials. The valence is correlated, with any shells just under it, and the rest is frozen. It isn't extrapolated to a complete basis.", "thermal_terms": "An ideal gas at 1 bar, of rigid rotors with PBE0-D3(BJ)'s unscaled harmonic vibrations. The entropy of modes under about 100 cm⁻¹ is damped by Grimme's formula. Only one conformer counts, so entropies and free energies of floppy molecules are rough. All the methods share these terms, and the spin–orbit shift.", "charges_and_bond_orders": "Intrinsic charges and spin populations come from the DFT code's own form of intrinsic atomic orbitals, and bond orders are Wiberg–Mayer indices in similar orbitals.", "spin_orbit_coupling": "Only degenerate radicals' first-order lowering is counted, from their PBE0 orbitals, or for a free atom from the DFT code's built-in PBE atom."}, "check_against_measurements": "This kind of step is unchecked, as the check had no such case. On 16 measured enthalpies of reductive elimination (of H2, CH4, SiH4 or a halogen, mostly from groups 13 and 14), ωB97M-V is off by a mean of 11 kJ/mol (3.7%), and passes the marks that were set beforehand.", "check_of_the_search": "Of 139 random reactions that were searched again, with 2.5 times the effort and other random starts, 0 of 263 species and 2 of 32 saddles came out over 4 kJ/mol lower. The largest fall in a barrier was 41 kJ/mol (13%). The reaction enthalpies moved by a mean of 0.1 kJ/mol (0.04%). That leaves out 1 whose repeat hadn't ended.", "products_less_reactants": {"enthalpy_at_298_K_kJ_per_mol": {"ωB97M-V": 77.5, "PBE0-D3(BJ)": 90.8, "r²SCAN-D4": 82.4, "ωB97M(2)": 80.6, "CCSD(T)": 75.7}, "agreement": "The 5 values agree on its sign. They span 15 kJ/mol, or 19% of ωB97M-V's.", "its_parts_kJ_per_mol": {"ωB97M-V electronic energy": 87.3, "spin–orbit shift": 0.0, "PBE0-D3(BJ) zero-point energy": -13.5, "heating to 298 K": 3.7}, "PBE0-D3(BJ)_entropy_at_298_K_J_per_mol_K": 162, "ωB97M-V_Gibbs_energy_at_1_bar_kJ_per_mol": {"298 K": 29, "500 K": -4, "700 K": -38}, "D3(BJ)_dispersion's_part_of_PBE0's_value_kJ_per_mol": 11.7}, "barrier": {"path": "One step, in the reactant's spin, in which a hydrogen moves from the alkyl group's second carbon to the ligand's donor atom, whose bond to that group breaks. No other mechanism was searched, and one may be faster.", "search": "It's the lowest found in 24 tries with the learned potential OrbMol-v2, refined in PBE0-D3(BJ). Only the potential's own saddle, which lies close by, was followed downhill to both sides.", "check_against_measurements": "This kind of step is unchecked, as the check had no such case. A check on 9 measured activation energies (of β-hydride elimination from alkyls of B, Al and Ga, and of the decay of SiH4, Si2H6 and GeH4) missed its marks, as only 5 gave a saddle in PBE0. With ωB97M-V added for such saddles, 9 of the same cases give one, and ωB97M-V is off by a mean of 10 kJ/mol (6.3%), and most on Si2H6, whose saddle lies under its products. Its changes between like molecules are 83% off, and too few are clear for a verdict.", "from_the_separate_reactants_to_the_saddle_without_tunnelling": {"enthalpy_at_298_K_kJ_per_mol": {"ωB97M-V": 273.3, "PBE0-D3(BJ)": 263.1, "r²SCAN-D4": 253.8, "ωB97M(2)": 273.8, "CCSD(T)": 270.6}, "agreement": "The 5 values agree on its sign. They span 20 kJ/mol, or 7% of ωB97M-V's.", "its_parts_kJ_per_mol": {"ωB97M-V electronic energy": 289.7, "spin–orbit shift": 0.0, "PBE0-D3(BJ) zero-point energy": -16.5, "heating to 298 K": 0.1}, "PBE0-D3(BJ)_entropy_at_298_K_J_per_mol_K": 1, "ωB97M-V_Gibbs_energy_at_1_bar_kJ_per_mol": {"298 K": 273, "500 K": 273, "700 K": 273}, "D3(BJ)_dispersion's_part_of_PBE0's_value_kJ_per_mol": -0.5}, "saddle_in_PBE0-D3(BJ)": {"imaginary_wavenumber_cm⁻¹": 1116, "breaking": [{"bond": "C–H", "length_Å": 1.72, "order": 0.28}, {"bond": "N–C", "length_Å": 1.556, "order": 0.85}], "forming": [{"bond": "N–H", "length_Å": 1.145, "order": 0.57}], "moving_hydrogen's_intrinsic_charge_e": 0.29, "centre's_intrinsic_charge_e": 0.32, "atoms_Å": "As 0.000 0.000 0.000; H -0.774 0.116 -1.306; H -0.096 1.501 0.225; C 3.745 -1.061 -0.672; C 2.387 -1.219 -1.242; N 1.755 0.141 -0.826; C 1.879 1.147 -1.890; H 2.702 0.217 -0.186; H 4.555 -0.954 -1.388; H 3.993 -1.753 0.128; H 2.298 -1.295 -2.328; H 1.769 -1.995 -0.781; H 2.926 1.172 -2.199; H 1.589 2.127 -1.516; H 1.249 0.883 -2.740"}}, "rates": {"method": "Transition-state theory for this one path, with no tunnelling or recrossing. It's capped where the step or its reverse would outrun the collisions of hard spheres 5 Å across. It's the forward rate alone, in the high-pressure limit, so a small molecule at a reactor's pressure can be far slower, and a surface far faster. The rates aren't checked against measurements, and an error of 10 kJ/mol changes one 8-fold at 300 °C. The methods share their entropies, whose error can be tenfold too, and isn't in the spread.", "200 °C": {"log10_of_the_rate_per_s": {"ωB97M-V": -17.2, "PBE0-D3(BJ)": -16.0, "r²SCAN-D4": -15.0, "ωB97M(2)": -17.2, "CCSD(T)": -16.9}, "spread_across_methods_in_powers_of_ten": 2.2, "in_ωB97M-V": {"set_by": "the saddle", "ΔH_kJ_per_mol": 274, "log10_of_the_prefactor_of_exp(−ΔH/RT)_per_s": 13.1}}, "300 °C": {"log10_of_the_rate_per_s": {"ωB97M-V": -11.8, "PBE0-D3(BJ)": -10.9, "r²SCAN-D4": -10.0, "ωB97M(2)": -11.9, "CCSD(T)": -11.6}, "spread_across_methods_in_powers_of_ten": 1.8, "in_ωB97M-V": {"set_by": "the saddle", "ΔH_kJ_per_mol": 274, "log10_of_the_prefactor_of_exp(−ΔH/RT)_per_s": 13.2}}, "400 °C": {"log10_of_the_rate_per_s": {"ωB97M-V": -8.0, "PBE0-D3(BJ)": -7.2, "r²SCAN-D4": -6.5, "ωB97M(2)": -8.1, "CCSD(T)": -7.8}, "spread_across_methods_in_powers_of_ten": 1.6, "in_ωB97M-V": {"set_by": "the saddle", "ΔH_kJ_per_mol": 274, "log10_of_the_prefactor_of_exp(−ΔH/RT)_per_s": 13.2}}}, "species": [{"species": "AsH2(NEtMe)", "name": "(ethylmethylamino)arsine", "formula": "C3H10AsN", "spin": "singlet", "starts_relaxed": {"by the learned potential": 32, "by DFT, until clearly higher": 3}, "in_PBE0-D3(BJ)": {"bonds_to_the_centre": [{"ligand": "H", "count": 1, "distances_Å": {"As–H": 1.521}, "bond_order": 0.97, "relaxed_force_constant_N_per_m": 277, "ligand's_intrinsic_charge_e": -0.03}, {"ligand": "H", "count": 1, "distances_Å": {"As–H": 1.54}, "bond_order": 0.94, "relaxed_force_constant_N_per_m": 248, "ligand's_intrinsic_charge_e": -0.07}, {"ligand": "NEtMe", "count": 1, "distances_Å": {"As–N": 1.846}, "bond_order": 0.93, "relaxed_force_constant_N_per_m": 293, "ligand's_intrinsic_charge_e": -0.25}], "angles_degrees": {"H–As–H": [91], "H–As–N": [95, 100]}, "centre's_charge_e": {"intrinsic": 0.35, "Bader": 1.05}, "dipole_moment_D": 0.94, "highest_filled_level_eV": -6.36, "orbital_gap_eV": 6.06, "zero_point_energy_kJ_per_mol": 331.8, "entropy_at_298_K_J_per_mol_K": 361, "strongest_harmonic_infrared_bands_[cm⁻¹,km/mol]": [[788, 58], [2075, 160], [2180, 122], [2973, 63], [3050, 56]], "atoms_Å": "As 0.000 0.000 0.000; H -1.089 0.830 -0.663; H 0.443 1.217 0.833; C 3.406 -0.277 -0.305; C 2.345 -0.722 -1.302; N 1.177 0.134 -1.416; C 1.449 1.455 -1.928; H 3.809 0.706 -0.557; H 4.238 -0.983 -0.292; H 2.998 -0.224 0.708; H 2.792 -0.799 -2.300; H 1.999 -1.726 -1.040; H 2.064 1.377 -2.831; H 1.972 2.112 -1.217; H 0.513 1.945 -2.200"}}, {"species": "AsH2(NHMe)", "name": "(methylamino)arsine", "formula": "CH6AsN", "spin": "singlet", "starts_relaxed": {"by the learned potential": 24, "by DFT, until clearly higher": 1}, "in_PBE0-D3(BJ)": {"bonds_to_the_centre": [{"ligand": "H", "count": 1, "distances_Å": {"As–H": 1.522}, "bond_order": 0.97, "relaxed_force_constant_N_per_m": 276, "ligand's_intrinsic_charge_e": -0.04}, {"ligand": "H", "count": 1, "distances_Å": {"As–H": 1.539}, "bond_order": 0.94, "relaxed_force_constant_N_per_m": 251, "ligand's_intrinsic_charge_e": -0.07}, {"ligand": "NHMe", "count": 1, "distances_Å": {"As–N": 1.844}, "bond_order": 0.95, "relaxed_force_constant_N_per_m": 294, "ligand's_intrinsic_charge_e": -0.26}], "angles_degrees": {"H–As–H": [91], "H–As–N": [95, 99]}, "centre's_charge_e": {"intrinsic": 0.37, "Bader": 1.05}, "dipole_moment_D": 1.07, "highest_filled_level_eV": -6.92, "orbital_gap_eV": 6.52, "zero_point_energy_kJ_per_mol": 184.1, "entropy_at_298_K_J_per_mol_K": 304, "strongest_harmonic_infrared_bands_[cm⁻¹,km/mol]": [[531, 85], [1152, 38], [2084, 168], [2177, 112], [2985, 67]], "atoms_Å": "As 0.000 0.000 0.000; H 0.362 0.121 1.473; H 1.448 0.329 -0.404; C 0.080 2.829 0.231; N -0.738 1.686 -0.115; H -0.498 3.750 0.115; H 0.999 2.919 -0.365; H 0.375 2.755 1.280; H -1.183 1.797 -1.015"}}, {"species": "C2H4", "name": "ethylene", "formula": "C2H4", "smiles": "C=C", "spin": "singlet"}], "run_times": ["search over shapes, conformers and spins, with the learned potential OrbMol-v2, 3 runs (6 to 15 atoms): 14 to 73 s each on 4 vCPUs (AMD EPYC).", "PBE0-D3(BJ) relaxations and vibrations, in the DFT code, 3 runs (6 to 15 atoms): 10 to 150 s each on 4 vCPUs (AMD EPYC).", "single points in four functionals, with PBE0's charges and bond orders, in the DFT code, 4 runs (6 to 15 atoms): 17 to 148 s each on 4 vCPUs (AMD EPYC).", "CCSD(T) in a triple-zeta basis, and MP2 in a quadruple-zeta one, in the DFT code, 2 runs (15 atoms): 78 to 81 s each on 16 vCPUs (AMD EPYC).", "CCSD(T) in a triple-zeta basis, and MP2 in a quadruple-zeta one, in the DFT code (9 atoms): 26 s on 8 vCPUs (AMD EPYC).", "CCSD(T) in a triple-zeta basis, and MP2 in a quadruple-zeta one, in the DFT code (6 atoms): 5 s on 4 vCPUs (AMD EPYC).", "search for the saddle point, with the learned potential OrbMol-v2 (15 atoms): 226 s on 4 vCPUs (AMD EPYC).", "PBE0-D3(BJ) saddle search and vibrations, in the DFT code (15 atoms): 92 s on 4 vCPUs (AMD EPYC)."]}